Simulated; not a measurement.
{"formula": "TiCr2P3", "space_group": "Pm", "property": "magnetic ground state among collinear orders", "method": {"name": "r²SCAN", "program": "dft", "known_error": "On metals of V to Ni other than oxides and halides in our tests, it told rightly whether a magnet has a net moment or is an antiferromagnet in 82 of 96, made strong magnets' net moments 14% too large on average, and gave moments to 13 of 22 that have no magnetic order. Its competing phases and elements may have used any of our builds. Put on one zero, their energies agreed within 0.13 meV per atom in nine of ten, but about one magnetic run in fifty ended in another state."}, "notes": ["The moments are spins alone, and a site's is that within a sphere whose radius is about 0.4 of its atom's shortest bond.", "A label such as Ti2 counts that element's sites, in the structure's order.", "r²SCAN puts the magnetic metals Cr, Fe and Co too low in energy beside many of their compounds, so one that has been made can seem unstable, most of all where that element is among its competing phases.", "Plain r²SCAN's moments in the antiferromagnetic metals that we tested were about right where the measured ones are large, but 1 to 2 μB too high where those are about 2 μB or less. Plain r²SCAN also gives moments, small or large, to many metals that have no magnetic order.", "r²SCAN's large moments on Cr made several metals' volumes over 5% too large in our tests."], "caution": "Some of these results are doubtful; see the notes after them.", "values": {"magnetic_order": "antiferromagnetic", "kind_of_order_is_decided_in_this_method": true, "net_moment_μB_per_formula_unit": 0.0, "site_moments_μB": {"Ti2": [0.2, -0.2], "Ti1": [0.16, -0.16], "Ti3": [0.18, -0.18], "Ti4": [0.2, -0.2], "Cr2": [2.56, -2.56], "Cr1": [2.51, -2.51], "Cr5": [2.61, -2.61], "Cr4": [2.49, -2.49], "Cr3": [2.56, -2.56], "Cr8": [2.57, -2.57], "Cr7": [2.54, -2.54], "Cr6": [2.51, -2.51], "P5": [0.05, -0.05], "P3": [0.1, -0.1], "P1": [0.07, -0.07], "P10": [0.04, -0.04], "P9": [0.09, -0.09], "P7": [0.03, -0.03]}, "list_of_orders": [{"order": "the ground state's order (spins opposed in half of the Cr–Cr pairs at 2.91 Å, all at 3.33 Å, none at 3.60 Å and half at 4.49 Å)", "energy_meV_per_magnetic_atom": -14.0}, {"order": "spins opposed in half of the Cr–Cr pairs at 2.91 Å, all at 3.33 Å, none at 3.60 Å and none at 4.49 Å", "energy_meV_per_magnetic_atom": -6.1}, {"order": "spins opposed in half of the Cr–Cr pairs at 2.91 Å, all at 3.33 Å, none at 3.60 Å and all at 4.49 Å", "energy_meV_per_magnetic_atom": -5.5}, {"order": "spins opposed in half of the Cr–Cr pairs at 2.91 Å, all at 3.33 Å, half at 3.60 Å and half at 4.49 Å", "energy_meV_per_magnetic_atom": -0.5}, {"order": "spins opposed in 1/3 of the Cr–Cr pairs at 2.91 Å, all at 3.33 Å, none at 3.60 Å and none at 4.49 Å", "energy_meV_per_magnetic_atom": 0}, {"order": "spins opposed in all of the Cr–Cr pairs at 2.91 Å, all at 3.33 Å, all at 3.60 Å and none at 4.49 Å", "energy_meV_per_magnetic_atom": 3.9}]}, "structure": {"cell": {"a": 5.759, "b": 3.502, "c": 17.777, "beta": 90.08}, "sites": [["Ti", "1a", 0, 0, 0], ["Ti", "1a", -0.0049, 0, 0.3358], ["Ti", "1a", 0, 0, 0.6678], ["Ti", "1a", 0.4973, 0, 0.6669], ["Cr", "1a", 0.4946, 0, 0.3268], ["Cr", "1a", 0.4977, 0, 1.0062], ["Cr", "1b", -0.0033, 0.5, 0.4951], ["Cr", "1b", 0.0033, 0.5, 0.166], ["Cr", "1b", -0.006, 0.5, 0.8393], ["Cr", "1b", 0.5032, 0.5, 0.5047], ["Cr", "1b", 0.4948, 0.5, 0.1684], ["Cr", "1b", 0.502, 0.5, 0.8308], ["P", "1a", 0.2445, 0, 0.7834], ["P", "1a", 0.2507, 0, 0.1161], ["P", "1a", 0.2646, 0, 0.4454], ["P", "1a", 0.736, 0, 0.8907], ["P", "1a", 0.7504, 0, 0.2189], ["P", "1a", 0.754, 0, 0.5518], ["P", "1b", 0.2438, 0.5, 0.6084], ["P", "1b", 0.2476, 0.5, 0.2788], ["P", "1b", 0.2688, 0.5, 0.9463], ["P", "1b", 0.7257, 0.5, 0.3885], ["P", "1b", 0.746, 0.5, 0.058], ["P", "1b", 0.7514, 0.5, 0.724]], "relaxed_in": "r²SCAN", "starting_structure": "a calculated one from the Materials Project"}, "ground_state": {"method": "r²SCAN", "program": "dft", "energy_above_hull_meV_per_atom": 37}, "notes_on_the_results": {"notes": ["By their coarse meshes of k-points, the list's energies can be several meV off.", "The crystal's relaxation moved far from the starting structure.", "The crystal's structure is within 0.1 Å of space group P2/m.", "Spins are opposed in all of the Cr4–Cr7 pairs at 2.83 Å and in all of the Cr5–Cr8 pairs at 2.84 Å.", "This is the lowest state found from 69 collinear starts. The list's distances and energies, per Cr, are from rougher runs with fewer k-points, on the structure relaxed from parallel spins. With the two compared states relaxed and with the full k-points, this state lies 21 meV per Cr below the state that parallel spins led to. Some spins of a parallel start turned over by themselves, so there is no relaxed parallel state to compare with. The list leaves out further states, from +7.4 up."]}}